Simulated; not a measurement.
{"film": "amorphous TiO₂", "guest": "Re", "charge": "+6", "method": "Plane-wave PAW DFT in our DFT code, at Γ, in fixed periodic cells with one added atom of the guest. Many starts were proposed by a learned potential, and r²SCAN found every structure here, with a cutoff of 330 eV, coarse grids and a held total spin. Energies are single points at those structures, with a free spin and the program's search for lower electronic states, in r²SCAN, r²SCAN+rVV10 and PBEsol at 570 eV, and in HSE06 and DD-PBE0 at 510 eV. (The cutoffs are smooth, and the program's warnings quote their upper ends, 10% higher.) Another method may prefer another site, spin or path than r²SCAN's. DD-PBE0 is PBE0 with 1/ε∞ of exact exchange, here 0.18. A full shell with a wide gap was tested for a magnetic state only in r²SCAN. There is no spin–orbit coupling, and no thermal or zero-point term. A cell's highest filled and lowest empty Kohn–Sham levels are given where they lie at the guest, shifted for its images, which can put them outside the gap.", "cells": "The film is modelled by 6 periodic cells, with no surface, which were chosen from 8 for a low energy and a wide gap. First the learned potential PET-MAD-S 1.6 quenched them from the melt at a median rate of about 50 K/ps, with springs to keep hot anions from pairing. r²SCAN, in an earlier build of our DFT code, then aged each by keeping whichever of over 100 local disturbances lowered it, and r²SCAN+rVV10 relaxed it to zero stress. This record uses 3 of them.", "check_against_measurements": "This film and charge haven't been checked. In the method's main check, which it missed, singly charged ions' barriers in SiO₂ and As₂Se₃ were about a quarter too low. Six looser comparisons were from 56% too low to 31% too high, and four disputed or doubtful measurements were missed by factors of 2 to 9.", "known_errors": "Cells' barriers scatter by a median 21% of their mean. A missed chain leaves a barrier too high, and a missed site too low. Searched twice as hard from another seed, 11 barriers under 2.8 eV moved by a mean of 7% (37% at worst). Higher ones are usually too high: 11 moved by a mean of 12% (39% at worst), mostly downwards. The RPA, at r²SCAN's structures, differed from 113 full shells' barriers by a mean of 4%, and VASP's r²SCAN from 14 barriers by 1%. In cells four times as large, 9 barriers at charge +1 moved by a mean of 1.4%, and 3 other saddles weren't found again. Real films have rarer and deeper traps, and other defects, than a few small cells do.", "film_alone": {"atoms_in_a_cell": {"O": 72, "Ti": 36}, "density_g_per_cm3": 3.83, "r²SCAN_permittivity_at_Γ_as_a_median_of_three_cells": {"static": 33.0, "optical": 5.44}, "gap_at_Γ_eV": {"r²SCAN": 3.01, "r²SCAN+rVV10": 3.01, "PBEsol": 2.63, "HSE06": 4.2, "DD-PBE0": 4.3}}, "definitions": "A cell's barrier is the highest top on the lowest chain of hops found that takes the guest from its lowest site to a site at least 10 Å away, and counts from the lowest site. The search, in r²SCAN, pulled the guest from the low sites in many directions, ran elastic bands between some of them, converged the saddles that mattered, and relaxed to both sides of each. The other methods were run only at the first site and r²SCAN's one or two highest tops, so they can miss their own highest. It's that atom's own barrier, with no field and no other defect. The charge is the whole cell's, and the barrier has no correction for its images. The film's strain energy is that of its atoms as they stand, with the guest taken away, over the untouched film. Its lasting change compares the last site with the first, each emptied and relaxed. Two of the film's atoms count as bonded up to 0.33 Å over their covalent radii's sum, unless both are Si, Ge, B or P and they share two or more N, O or C neighbours. A bond is listed as broken or made only if their distance also changes by over 0.5 Å, and a metal's contacts with metals, Si or Ge aren't listed.", "this_charge's_mean_energy_over_the_stablest_at_mid-gap_eV": {"r²SCAN": 0.0, "HSE06": 0.0}, "mean_barrier_eV": {"r²SCAN": 5.94, "r²SCAN+rVV10": 5.9, "PBEsol": 5.56, "HSE06": 6.31, "DD-PBE0": 6.11}, "methods_spread_percent_of_r²SCAN's": 13, "methods_agree_on_the_cells'_order": true, "rates": {"about": "log₁₀ of the rate a second of such a move, from each method's mean barrier, with an assumed prefactor of 10¹³ a second, no field, and the film and the charge unchanged. An error of 0.2 eV is 1.5 powers of ten at 400 °C.", "100 °C": {"r²SCAN": -67.2, "r²SCAN+rVV10": -66.7, "PBEsol": -62.1, "HSE06": -72.2, "DD-PBE0": -69.5, "r²SCAN's_slowest_and_fastest_cells": [-89.7, -55.4]}, "400 °C": {"r²SCAN": -31.5, "r²SCAN+rVV10": -31.2, "PBEsol": -28.6, "HSE06": -34.2, "DD-PBE0": -32.7, "r²SCAN's_slowest_and_fastest_cells": [-44.0, -24.9]}}, "by_cell": {"cell 1": {"search": "308 pulls and 16 bands met 263 sites and 13 converged saddles, in 17,528 force calls, of which the last 5,110 gained little or nothing.", "barrier_eV": {"r²SCAN": 5.06, "r²SCAN+rVV10": 5.01, "PBEsol": 4.73, "HSE06": 5.45, "DD-PBE0": 5.25}, "r²SCAN": {"lowest_site": {"film's_bonds_changed": {"broken": {"Ti–O": 11}, "made": {"Ti–O": 12}}, "neighbours_Å": "O 1.68, O 1.87, O 1.88, O 1.97, O 2.13, O 2.14", "guest's_Bader_charge_e": 2.85, "cell's_moment_μB": 1.0, "guest's_Hirshfeld_moment_μB": 0.65, "highest_filled_level": {"over_the_film's_valence_edge_eV": 1.02, "share_on_the_guest": 0.46}, "lowest_empty_level": {"over_the_film's_valence_edge_eV": 2.19, "share_on_the_guest": 0.37}, "film's_strain_energy_eV": 11.92, "atoms_within_3.6_Å_of_the_guest_xyz": "O -1.60 -0.46 -0.22; O -0.18 1.77 -0.58; O 1.11 -0.38 -1.48; O -0.16 0.54 1.89; O 1.95 -0.15 0.83; O 0.31 -2.09 0.38; Ti 2.32 -1.82 -0.22; O -0.72 -2.03 -2.28; O -1.90 -1.47 2.23; Ti 1.67 0.11 2.91; O 2.30 2.45 0.03; Ti -1.79 0.90 2.73; O -2.83 1.63 -1.15; Ti -0.51 -2.61 2.28; Ti 0.90 -1.57 -3.01; Ti -1.49 2.41 -2.10; Ti 0.84 3.43 -0.43; Ti 3.40 1.01 -0.37"}, "highest_top": {"distance_from_the_lowest_site_Å": 10.2, "film's_bonds_changed_since_then": {"broken": {"Ti–O": 30}, "made": {"Ti–O": 33}}, "neighbours_Å": "O 1.71, O 1.84, O 1.94, O 1.95, O 1.99, O 2.48", "guest's_Bader_charge_e": 2.81, "cell's_moment_μB": 1.0, "guest's_Hirshfeld_moment_μB": 0.67, "highest_filled_level": {"over_the_film's_valence_edge_eV": 0.72, "share_on_the_guest": 0.47}, "lowest_empty_level": {"over_the_film's_valence_edge_eV": 1.85, "share_on_the_guest": 0.41}, "film's_strain_energy_eV": 15.03, "atoms_within_3.6_Å_of_the_guest_xyz": "O -0.10 -0.36 -1.67; O 1.64 0.50 0.66; O -0.67 0.06 1.82; O -0.71 1.81 -0.05; O 0.58 -1.86 0.38; O -1.74 -1.74 -0.30; Ti 1.15 0.91 2.60; Ti -0.36 -2.73 -1.32; Ti -1.41 -1.71 2.32; O 1.50 -2.08 -2.11; O 1.67 1.23 -2.62; Ti -1.58 2.37 1.90; O -3.01 1.45 0.87; Ti -2.59 2.04 -1.05; O -2.74 0.28 -2.12; O 0.14 2.46 2.61"}, "hops": [{"top_eV": 4.24, "top_is": "the highest point of a pull or a band, as no saddle converged", "neighbours_at_the_top_Å": "O 1.79, O 1.85, O 1.90, O 1.91, O 2.00, O 2.02", "next_site_eV": 2.09, "neighbours_there_Å": "O 1.82, O 1.85, O 1.87, O 1.97, O 1.98, O 2.04", "guest_moves_Å": 2.9, "film's_largest_move_Å": 3.1, "lesser_sites_passed": 2}, {"top_eV": 3.64, "top_is": "the highest point of a pull or a band, as no saddle converged", "neighbours_at_the_top_Å": "O 1.79, O 1.87, O 1.95, O 2.00, O 2.00, O 2.15", "next_site_eV": 1.95, "neighbours_there_Å": "O 1.76, O 1.82, O 1.83, O 1.86, O 1.98", "guest_moves_Å": 0.2, "film's_largest_move_Å": 1.3}, {"top_eV": 4.67, "top_is": "the highest point of a pull or a band, as no saddle converged", "neighbours_at_the_top_Å": "O 1.79, O 1.80, O 1.87, O 1.93, O 2.14, O 2.22, O 2.64", "next_site_eV": 2.01, "neighbours_there_Å": "O 1.76, O 1.83, O 1.84, O 1.89, O 2.05, O 2.24", "guest_moves_Å": 2.4, "film's_largest_move_Å": 2.0, "lesser_sites_passed": 5}, {"top_eV": 4.66, "neighbours_at_the_top_Å": "O 1.72, O 1.77, O 1.82, O 1.86, O 2.72", "next_site_eV": 3.01, "neighbours_there_Å": "O 1.73, O 1.86, O 1.91, O 2.01, O 2.05, O 2.06", "guest_moves_Å": 4.1, "film's_largest_move_Å": 1.3, "lesser_sites_passed": 7}, {"top_eV": 4.39, "neighbours_at_the_top_Å": "O 1.73, O 1.75, O 1.86, O 1.89, O 2.70", "next_site_eV": 3.42, "neighbours_there_Å": "O 1.77, O 1.87, O 1.97, O 1.97, O 2.05, O 2.11", "guest_moves_Å": 1.7, "film's_largest_move_Å": 2.0, "lesser_sites_passed": 2}, {"top_eV": 5.06, "neighbours_at_the_top_Å": "O 1.71, O 1.84, O 1.94, O 1.95, O 1.99, O 2.48", "next_site_eV": 4.3, "neighbours_there_Å": "O 1.78, O 1.81, O 1.87, O 1.89, O 2.10, O 2.13", "guest_moves_Å": 3.3, "film's_largest_move_Å": 1.9, "lesser_sites_passed": 3}], "film's_bonds_changed_at_the_end": {"broken": {"Ti–O": 31}, "made": {"Ti–O": 34}}, "lasting_change_in_the_film_eV": 1.81}}, "cell 2": {"search": "310 pulls and 11 bands met 289 sites and 6 converged saddles, in 18,152 force calls, of which the last 2,685 gained little or nothing.", "barrier_eV": {"r²SCAN": 5.13, "r²SCAN+rVV10": 5.09, "PBEsol": 4.93, "HSE06": 5.51, "DD-PBE0": 5.33}, "r²SCAN": {"lowest_site": {"film's_bonds_changed": {"broken": {"Ti–O": 37}, "made": {"Ti–O": 30}}, "neighbours_Å": "O 1.70, O 1.85, O 1.86, O 2.00, O 2.08, O 2.11", "guest's_Bader_charge_e": 2.88, "cell's_moment_μB": 1.0, "guest's_Hirshfeld_moment_μB": 0.63, "highest_filled_level": {"over_the_film's_valence_edge_eV": 1.06, "share_on_the_guest": 0.46}, "lowest_empty_level": {"over_the_film's_valence_edge_eV": 2.19, "share_on_the_guest": 0.35}, "film's_strain_energy_eV": 10.32, "atoms_within_3.6_Å_of_the_guest_xyz": "O 1.50 -0.67 -0.42; O -0.90 -1.45 0.70; O 0.39 0.83 1.62; O -0.90 -0.20 -1.77; O 0.72 1.84 -0.64; O -1.67 1.29 -0.08; Ti -0.91 1.99 -1.85; Ti 0.61 2.89 1.17; Ti -2.60 -0.91 -1.81; O -2.50 0.26 2.29; O 2.38 0.33 -2.54; O 1.29 -2.49 -2.13; Ti -2.41 -2.49 0.61; Ti 2.65 1.78 -1.54; Ti -3.31 0.99 0.92; Ti 1.29 0.55 3.31"}, "highest_top": {"distance_from_the_lowest_site_Å": 0.8, "film's_bonds_changed_since_then": {"broken": {"Ti–O": 5}, "made": {"Ti–O": 6}}, "neighbours_Å": "O 1.75, O 1.76, O 1.78, O 1.99, O 2.25, O 2.66", "guest's_Bader_charge_e": 2.74, "cell's_moment_μB": 1.0, "guest's_Hirshfeld_moment_μB": 0.69, "highest_filled_level": {"over_the_film's_valence_edge_eV": 0.89, "share_on_the_guest": 0.49}, "lowest_empty_level": {"over_the_film's_valence_edge_eV": 2.27, "share_on_the_guest": 0.38}, "film's_strain_energy_eV": 13.59, "atoms_within_3.6_Å_of_the_guest_xyz": "O 1.74 0.16 0.07; O -0.54 -0.45 1.62; O -0.67 0.59 -1.55; O -1.47 -1.32 -0.31; O 0.90 -1.54 -1.37; O 0.58 1.73 1.94; O -2.16 1.61 -0.09; O 0.46 2.72 -0.23; Ti -2.69 0.07 -1.12; Ti -2.27 -1.37 1.59; Ti -1.01 2.70 -1.49; Ti -0.56 -1.68 -2.78; Ti 2.76 -0.61 -1.73; O 2.24 1.07 -2.21; Ti 2.17 2.41 -0.99"}, "hops": [{"top_eV": 2.65, "top_is": "the highest point of a pull or a band, as no saddle converged", "neighbours_at_the_top_Å": "O 1.77, O 1.81, O 1.95, O 1.97, O 2.04, O 2.24, O 2.44", "next_site_eV": 0.03, "neighbours_there_Å": "O 1.69, O 1.85, O 1.87, O 2.00, O 2.07, O 2.12", "guest_moves_Å": 0.0, "film's_largest_move_Å": 0.5, "lesser_sites_passed": 1}, {"top_eV": 4.65, "top_is": "the highest point of a pull or a band, as no saddle converged", "neighbours_at_the_top_Å": "O 1.73, O 1.94, O 1.94, O 2.10, O 2.10, O 2.22, O 2.26, O 2.56", "next_site_eV": 2.11, "neighbours_there_Å": "O 1.77, O 1.81, O 2.03, O 2.07, O 2.10, O 2.11, O 2.15", "guest_moves_Å": 0.2, "film's_largest_move_Å": 1.7, "lesser_sites_passed": 1}, {"top_eV": 5.13, "top_is": "the highest point of a pull or a band, as no saddle converged", "neighbours_at_the_top_Å": "O 1.75, O 1.76, O 1.78, O 1.99, O 2.25, O 2.66", "next_site_eV": 1.86, "neighbours_there_Å": "O 1.68, O 1.81, O 1.91, O 1.97, O 2.13, O 2.20", "guest_moves_Å": 2.0, "film's_largest_move_Å": 0.9}, {"top_eV": 4.75, "top_is": "the highest point of a pull or a band, as no saddle converged", "neighbours_at_the_top_Å": "O 1.79, O 1.81, O 1.83, O 2.00, O 2.03, O 2.36", "next_site_eV": 1.04, "neighbours_there_Å": "O 1.68, O 1.88, O 1.92, O 1.92, O 2.00, O 2.09", "guest_moves_Å": 1.7, "film's_largest_move_Å": 2.3, "lesser_sites_passed": 3}, {"top_eV": 4.91, "top_is": "the highest point of a pull or a band, as no saddle converged", "neighbours_at_the_top_Å": "O 1.68, O 1.80, O 1.82, O 1.94, O 2.57, O 2.60", "next_site_eV": 2.27, "neighbours_there_Å": "O 1.69, O 1.80, O 1.85, O 1.92, O 2.10", "guest_moves_Å": 4.5, "film's_largest_move_Å": 3.7, "lesser_sites_passed": 5}, {"top_eV": 5.12, "neighbours_at_the_top_Å": "O 1.68, O 1.86, O 1.86, O 2.10, O 2.29, O 2.30, O 2.56", "next_site_eV": 3.64, "neighbours_there_Å": "O 1.76, O 1.88, O 1.90, O 1.97, O 2.08, O 2.31, O 2.31", "guest_moves_Å": 5.3, "film's_largest_move_Å": 4.1, "lesser_sites_passed": 6}], "film's_bonds_changed_at_the_end": {"broken": {"Ti–O": 20}, "made": {"Ti–O": 25}}, "lasting_change_in_the_film_eV": 1.76}}, "cell 3": {"search": "134 pulls and 2 bands met 130 sites and 3 converged saddles, in 7,997 force calls, of which the last 5,287 gained little or nothing.", "barrier_eV": {"r²SCAN+rVV10": 7.59, "PBEsol": 7.02, "HSE06": 7.96, "DD-PBE0": 7.73}, "r²SCAN": {"lowest_site": {"film's_bonds_changed": {"broken": {"Ti–O": 14}, "made": {"Ti–O": 14}}, "neighbours_Å": "O 1.78, O 1.82, O 1.84, O 1.98, O 2.03, O 2.07", "guest's_Bader_charge_e": 2.9, "cell's_moment_μB": 1.0, "guest's_Hirshfeld_moment_μB": 0.7, "highest_filled_level": {"over_the_film's_valence_edge_eV": 0.96, "share_on_the_guest": 0.51}, "lowest_empty_level": {"over_the_film's_valence_edge_eV": 2.33, "share_on_the_guest": 0.35}, "film's_strain_energy_eV": 12.87, "atoms_within_3.6_Å_of_the_guest_xyz": "O 0.29 1.60 0.71; O -1.69 0.09 -0.66; O 0.31 -1.69 -0.66; O 0.39 0.63 -1.84; O -0.44 -0.86 1.79; O 1.85 -0.35 0.85; Ti -1.55 0.53 -2.60; Ti 1.48 -1.59 2.28; Ti -1.15 -2.61 -1.56; O -2.25 -2.51 -0.13; O -2.75 1.97 0.79; Ti 1.95 0.56 -2.88; Ti -1.90 -0.65 2.92; Ti 3.16 0.85 1.45"}, "highest_top": {"distance_from_the_lowest_site_Å": 3.1, "film's_bonds_changed_since_then": {"broken": {"Ti–O": 5}, "made": {"Ti–O": 6}}, "neighbours_Å": "O 1.72, O 1.73, O 1.84, O 1.99, O 2.72, O 2.74", "guest's_Bader_charge_e": 2.52, "cell's_moment_μB": 1.0, "guest's_Hirshfeld_moment_μB": 0.47, "highest_filled_level": {"over_the_film's_valence_edge_eV": 0.8, "share_on_the_guest": 0.34}, "lowest_empty_level": {"over_the_film's_valence_edge_eV": 1.79, "share_on_the_guest": 0.32}, "film's_strain_energy_eV": 18.13, "atoms_within_3.6_Å_of_the_guest_xyz": "O -0.58 -1.57 0.40; O -1.55 0.73 0.23; O 0.99 -0.69 -1.40; O 0.53 1.45 1.24; O -0.66 1.56 -2.12; O 1.86 -1.70 1.09; Ti 0.30 0.05 2.82; O -2.49 -0.88 -1.33; O -1.29 -0.85 2.67; Ti -1.65 -0.18 -2.67; Ti 2.20 -2.15 -0.72; O 2.92 1.34 0.24; O -1.35 3.16 0.14; O 2.20 0.14 2.71; Ti -1.20 2.63 1.95; Ti 2.05 2.76 0.96"}, "hops": [{"top_is": "the highest point of a pull or a band, as no saddle converged", "neighbours_at_the_top_Å": "O 1.72, O 1.73, O 1.84, O 1.99, O 2.72, O 2.74", "next_site_eV": 2.66, "neighbours_there_Å": "O 1.72, O 1.82, O 1.83, O 1.93, O 2.14, O 2.23", "guest_moves_Å": 2.8, "film's_largest_move_Å": 3.2, "lesser_sites_passed": 1}, {"top_eV": 4.39, "top_is": "the highest point of a pull or a band, as no saddle converged", "neighbours_at_the_top_Å": "O 1.75, O 1.77, O 1.83, O 1.93, O 2.00", "next_site_eV": 1.84, "neighbours_there_Å": "O 1.68, O 1.86, O 1.90, O 1.94, O 1.98, O 2.38", "guest_moves_Å": 1.9, "film's_largest_move_Å": 2.7}, {"top_eV": 3.42, "top_is": "the highest point of a pull or a band, as no saddle converged", "neighbours_at_the_top_Å": "O 1.73, O 1.78, O 1.83, O 1.96, O 2.07, O 2.38", "next_site_eV": 3.23, "neighbours_there_Å": "O 1.72, O 1.79, O 1.87, O 2.02, O 2.06, O 2.15", "guest_moves_Å": 0.3, "film's_largest_move_Å": 1.4}, {"top_eV": 5.52, "neighbours_at_the_top_Å": "O 1.74, O 1.92, O 1.92, O 1.92, O 1.94, O 2.05", "next_site_eV": 2.73, "neighbours_there_Å": "O 1.82, O 1.91, O 1.92, O 1.97, O 2.01, O 2.10, O 2.15", "guest_moves_Å": 2.5, "film's_largest_move_Å": 2.6, "lesser_sites_passed": 1}, {"top_eV": 5.66, "neighbours_at_the_top_Å": "O 1.68, O 1.87, O 1.96, O 1.99, O 2.14, O 2.31, O 2.32", "next_site_eV": 3.48, "neighbours_there_Å": "O 1.79, O 1.82, O 1.89, O 1.96, O 1.98, O 2.14", "guest_moves_Å": 2.9, "film's_largest_move_Å": 2.5, "lesser_sites_passed": 2}, {"top_eV": 5.51, "top_is": "the highest point of a pull or a band, as no saddle converged", "neighbours_at_the_top_Å": "O 1.70, O 1.83, O 1.88, O 2.04, O 2.04, O 2.41", "next_site_eV": 4.6, "neighbours_there_Å": "O 1.70, O 1.88, O 1.93, O 1.98, O 2.01, O 2.14", "guest_moves_Å": 2.2, "film's_largest_move_Å": 1.7}], "film's_bonds_changed_at_the_end": {"broken": {"Ti–O": 27}, "made": {"Ti–O": 33}}, "lasting_change_in_the_film_eV": 0.74}}}, "doubts": ["Some of these results are doubtful; see the notes after them."], "notes_on_the_results": {"doubts": ["In cell 1 the guest leaves the film damaged, so a lower way probably exists, which may be a collective one.", "The highest top in cell 2 is the highest point of a pull or a band, as no saddle converged, so it's rough, and more often too high than too low.", "In cell 2 the guest leaves the film damaged, so a lower way probably exists, which may be a collective one.", "The highest top in cell 3 is the highest point of a pull or a band, as no saddle converged, so it's rough, and more often too high than too low."]}, "run_times": ["further relaxations at one charge, in r²SCAN at the searches' cutoff, in our DFT code, 3 runs (109 atoms): 127 to 181 s each on one H100.", "a stretch of the search for hops, in r²SCAN at the searches' cutoff, in our DFT code, 6 runs (109 atoms): 586 to 2,953 s each on one H100.", "searches for saddles and their ends with a learned potential, and not DFT, 6 runs (109 atoms): 821 to 1,151 s each on one shared H100.", "single points in r²SCAN, with the search for lower states, in our DFT code, 12 runs (108 to 109 atoms): 220 to 1,337 s each on 8 vCPUs (AMD EPYC 9755).", "single points in r²SCAN, then r²SCAN+rVV10, then PBEsol, with the search for lower states, in our DFT code, 7 runs (109 atoms): 268 to 396 s each on 8 vCPUs (AMD EPYC 9755).", "single points in HSE06, then DD-PBE0, with the search for lower states, in our DFT code, 7 runs (109 atoms): 28 to 42 s each on one H100.", "relaxations of the film with the guest taken out, in r²SCAN at the searches' cutoff, in our DFT code, 3 runs (108 atoms): 651 to 914 s each on 4 vCPUs (AMD EPYC 9755)."]}